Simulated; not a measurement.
{"material": "amorphous SiO₂/largely crystalline HfO₂ with an oxide layer of 75% Nb and 25% Sc", "family": "dipole layers between amorphous silica and largely crystalline hafnia", "design": {"dopant": "Sc", "codopant": "Nb", "share": 75}, "added_cations_1e14_per_cm2": {"Nb": 5.44, "Sc": 1.81}, "method": "Learned potentials made this structure. NEP89 quenched the two films, and PET-MAD relaxed them, and then, with every mass set to 25 u, melted the middle of the stack at 5000 K, held it at 3200 K for 4.5 ps, cooled it to 1400 K in 9 ps and then to 100 K, and relaxed it. r²SCAN at 500 eV (PAW, Γ point, dipole correction) then relaxed it for up to 12 steps, towards 0.12 eV/Å. Atoms tagged 0 stayed where the potentials put them, and those tagged 2 moved as one body. The undoped stacks' and crystalline oxides' values were calculated beforehand in the DFT code, with the same PAW files. A threshold shift is the vacuum step of a blank, which is the same stack with a layer of HfO₂, less this stack's.", "check_against_measurements": "This method missed its check: for six elements, differences between mean shifts were 0.32 V off, where 0.25 was allowed and predicting no change gives 0.44. That supports a large change's direction, and not its size. The other quantities are unchecked. No measured shift was compared for Nb. Measured with Sc alone, in other stacks: −0.05 V for a whole film of its oxide, with fixed charge taken out (Adachi et al., ECS Transactions 11(4), 157, 2007).", "limits": "There is no silicon channel, gate metal or fixed charge, and the layer was put at the interface by hand. The potentials have no explicit long-range electrostatics. PET-MAD's energies favour large dipoles more than r²SCAN's do, so it probably exaggerates differences between layers. The slab's free faces can set its gap. The melt's height is fixed by an assumed volume for each oxide, which the added thickness mostly repeats.", "note": "This is one small glass. Its step scatters from glass to glass by 0.6 to 1.2 V, depending on the layer, so only the mean of many is a prediction. A state's shares are as the DFT code divides it among the atoms, and another division would give other shares.", "zero_of_the_shifts": "The blank only adds HfO₂ to HfO₂, which should shift nothing, yet its vacuum step lies 0.26 ± 0.05 V from that of the stack with no layer, for an unknown cause. So the zero of these shifts is unsure by about that much, and those from the blank were mostly more negative than the measured ones. This layer's mean shift is negative from the blank and positive from the stack with no layer, so the calculation doesn't show which way it moves a threshold.", "threshold_shift_of_all_cells_V": {"mean": -0.205, "standard_error": 0.066, "cells": 126, "mean_from_the_stack_with_no_layer": 0.056}, "r2SCAN": {"vacuum_step_hafnia_less_silica_eV": -1.535, "slab_gap_eV": 3.289, "highest_filled_state_shares": {"O": 0.95, "Si": 0.0, "Hf": 0.04, "Sc": 0.0, "Nb": 0.01}, "lowest_empty_state_shares": {"O": 0.33, "Si": 0.01, "Hf": 0.01, "Sc": 0.0, "Nb": 0.64}, "threshold_shift_V": -0.389, "largest_force_left_eV_per_angstrom": 0.064, "dopants": {"Nb": {"effective_coordination_number": 4.52, "oxygen_bond_angstrom": 1.908, "share_of_its_oxygens_on_Si": 0.27, "share_of_its_oxygens_on_Hf": 0.58}, "Sc": {"effective_coordination_number": 4.37, "oxygen_bond_angstrom": 2.06, "share_of_its_oxygens_on_Si": 0.56, "share_of_its_oxygens_on_Hf": 0.33}}, "Si_O_Si_bridges": 40, "oxygens_on_one_Si": 16, "O_O_bonds": 0}, "structure_from_the_learned_potentials": {"cell_angstrom": [10.5, 10.5, 30.0], "elements": "O O O O O Si O Si O O O O Si O Si O Si O Si O O O O Si O Si Si Si O Si O O O Si O Si Si O Si Si O O Si O O Si O Si O O O O O O O Si Si O O O O Si O O O O O O Si O O Si O O O O Hf O Hf Hf Hf Hf O O O O O O O Hf O O O O O O Hf O Hf Hf O O O O O O Hf O O O O Hf O Hf O O O Hf O Hf O O O O Hf O O O O O Hf Hf Hf O O Hf Hf O O Hf O Hf Hf Hf Sc Nb Nb O O O O O Nb O Nb O O O O O O Sc O Nb O O O O Nb O", "tags": "11101000101010011001111111101001000111111101001000110011101000000100001011211122222121222121112122121111212211212121222222112212221211111211211211111111111111111111111111", "positions_angstrom": [[4.499, 1.599, 10.68], [2.515, 7.882, 10.243], [6.717, 1.549, 12.104], [7.817, 4.798, 8.246], [0.56, 4.48, 12.166], [1.522, 1.25, 6.496], [5.402, 3.393, 7.99], [4.64, 0.647, 6.627], [3.542, 9.298, 14.368], [2.52, 8.545, 5.676], [4.14, 4.466, 10.061], [1.077, 5.396, 6.976], [4.53, 0.298, 9.706], [9.558, 6.74, 8.208], [8.636, 4.002, 7.09], [9.725, 0.878, 9.625], [1.108, 7.586, 11.006], [3.071, 0.876, 6.382], [10.462, 2.067, 8.849], [5.268, 5.746, 20.736], [1.23, 7.332, 12.57], [7.793, 6.744, 10.202], [5.338, 0.208, 15.765], [9.834, 4.807, 13.287], [9.59, 0.642, 12.179], [2.175, 7.546, 17.692], [4.814, 10.278, 14.27], [1.106, 8.886, 6.393], [6.909, 2.252, 14.902], [4.436, 5.568, 5.994], [0.708, 10.421, 5.933], [0.72, 3.162, 9.884], [4.964, 9.688, 5.993], [10.241, 6.297, 6.788], [1.336, 2.779, 5.89], [2.233, 9.662, 15.299], [4.686, 4.754, 11.556], [6.47, 7.358, 12.195], [5.123, 1.843, 12.147], [9.617, 10.243, 10.812], [0.821, 6.117, 10.234], [5.734, 8.312, 19.961], [2.011, 4.146, 6.522], [8.108, 9.665, 10.542], [1.316, 8.785, 8.02], [4.153, 4.334, 8.474], [4.771, 3.394, 12.559], [5.995, 3.208, 6.465], [0.04, 7.7, 6.01], [4.352, 5.691, 7.615], [9.257, 4.721, 10.191], [8.844, 7.289, 17.842], [7.597, 3.036, 6.36], [9.241, 5.176, 6.121], [3.031, 10.245, 9.516], [0.322, 4.589, 10.554], [7.4, 6.124, 11.673], [9.753, 3.099, 7.831], [3.713, 5.726, 12.31], [5.626, 4.54, 5.6], [3.855, 8.33, 7.915], [4.02, 8.399, 6.285], [4.667, 7.1, 5.549], [5.421, 1.825, 5.861], [1.115, 1.322, 8.041], [5.432, 9.712, 10.567], [2.792, 3.655, 7.876], [5.012, 0.698, 8.211], [2.661, 8.774, 8.937], [3.067, 4.83, 5.48], [4.385, 1.07, 13.368], [8.626, 5.834, 9.176], [8.664, 4.823, 16.94], [2.148, 5.441, 20.814], [2.169, 2.021, 24.518], [2.139, 0.186, 20.923], [4.041, 9.506, 20.335], [2.081, 6.054, 17.166], [7.418, 8.418, 24.091], [2.167, 5.832, 22.996], [0.418, 8.419, 24.094], [0.419, 3.168, 24.093], [7.419, 6.945, 22.703], [2.873, 2.605, 18.136], [0.418, 9.67, 22.509], [7.915, 9.902, 18.352], [0.419, 1.697, 22.704], [5.669, 7.273, 24.517], [0.419, 4.42, 22.511], [3.813, 4.073, 20.43], [9.166, 9.712, 24.464], [5.374, 2.926, 20.418], [2.618, 8.185, 20.742], [9.12, 3.393, 13.564], [9.167, 2.021, 24.517], [6.478, 5.43, 15.185], [3.919, 8.418, 24.094], [7.417, 1.696, 22.703], [7.319, 0.942, 16.328], [5.668, 5.832, 22.995], [4.5, 3.068, 16.29], [8.038, 3.636, 19.239], [5.748, 0.262, 20.806], [8.916, 1.913, 16.99], [2.168, 7.272, 24.52], [8.409, 0.784, 20.633], [5.667, 0.583, 22.993], [9.168, 7.271, 24.519], [0.151, 2.645, 19.114], [2.158, 2.876, 20.68], [3.916, 4.418, 22.512], [8.555, 5.58, 19.038], [7.418, 9.669, 22.507], [2.792, 4.283, 16.761], [3.916, 9.668, 22.51], [6.162, 1.465, 17.979], [2.166, 9.713, 24.468], [2.167, 0.583, 22.994], [0.418, 6.946, 22.704], [9.168, 0.583, 22.992], [5.668, 2.022, 24.518], [5.667, 4.464, 24.47], [3.511, 0.177, 18.782], [9.364, 5.567, 20.873], [7.418, 3.168, 24.094], [3.918, 1.696, 22.704], [9.864, 9.489, 16.416], [3.918, 6.944, 22.707], [7.416, 4.419, 22.51], [2.165, 4.463, 24.47], [4.145, 1.274, 17.16], [9.168, 5.832, 22.994], [7.492, 9.52, 20.39], [8.451, 0.146, 14.737], [6.586, 8.079, 16.207], [0.857, 8.956, 20.559], [1.742, 1.397, 19.323], [9.168, 4.461, 24.467], [6.636, 6.135, 18.188], [6.976, 2.067, 19.769], [5.668, 9.714, 24.467], [0.569, 4.311, 20.447], [8.276, 1.675, 13.341], [3.918, 3.167, 24.095], [5.267, 3.96, 14.729], [7.557, 6.645, 16.141], [9.592, 9.024, 18.115], [9.267, 8.531, 20.298], [3.35, 4.838, 14.907], [6.079, 9.69, 13.459], [8.575, 8.82, 12.863], [8.651, 5.771, 12.629], [5.084, 6.579, 19.082], [10.466, 5.044, 18.662], [9.891, 3.46, 17.414], [9.006, 7.392, 15.079], [2.606, 0.556, 16.04], [2.08, 8.508, 16.405], [3.675, 7.779, 18.387], [0.915, 7.909, 18.678], [4.025, 5.022, 18.574], [2.055, 5.754, 13.487], [6.31, 4.959, 11.48], [6.804, 9.135, 11.799], [0.268, 5.411, 14.41], [0.385, 10.321, 19.067], [0.143, 8.943, 10.738], [0.906, 9.59, 14.331], [9.564, 9.042, 14.396], [0.942, 3.475, 16.435]]}, "structure_after_r2SCAN": {"cell_angstrom": [10.5, 10.5, 30.0], "elements": "O O O O O Si O Si O O O O Si O Si O Si O Si O O O O Si O Si Si Si O Si O O O Si O Si Si O Si Si O O Si O O Si O Si O O O O O O O Si Si O O O O Si O O O O O O Si O O Si O O O O Hf O Hf Hf Hf Hf O O O O O O O Hf O O O O O O Hf O Hf Hf O O O O O O Hf O O O O Hf O Hf O O O Hf O Hf O O O O Hf O O O O O Hf Hf Hf O O Hf Hf O O Hf O Hf Hf Hf Sc Nb Nb O O O O O Nb O Nb O O O O O O Sc O Nb O O O O Nb O", "tags": "11101000101010011001111111101001000111111101001000110011101000000100001011211122222121222121112122121111212211212121222222112212221211111211211211111111111111111111111111", "positions_angstrom": [[4.376, 1.63, 10.661], [2.456, 7.923, 10.263], [6.485, 1.276, 12.191], [7.817, 4.798, 8.246], [0.415, 4.473, 12.218], [1.522, 1.25, 6.496], [5.402, 3.393, 7.99], [4.64, 0.647, 6.627], [3.114, 9.311, 14.452], [2.52, 8.545, 5.676], [4.093, 4.48, 10.066], [1.077, 5.396, 6.976], [4.448, 0.338, 9.679], [9.558, 6.74, 8.208], [8.636, 4.002, 7.09], [9.698, 0.888, 9.634], [1.048, 7.636, 11.039], [3.071, 0.876, 6.382], [10.462, 2.067, 8.849], [4.677, 5.707, 20.879], [1.21, 7.385, 12.595], [7.732, 6.732, 10.151], [4.902, 0.287, 15.762], [9.647, 4.841, 13.294], [9.425, 0.759, 12.18], [1.63, 7.518, 17.807], [4.417, 10.247, 14.286], [1.106, 8.886, 6.393], [6.508, 2.433, 14.824], [4.436, 5.568, 5.994], [0.708, 10.421, 5.933], [0.7, 3.174, 9.906], [4.964, 9.688, 5.993], [10.241, 6.297, 6.788], [1.336, 2.779, 5.89], [1.821, 9.626, 15.407], [4.603, 4.717, 11.586], [6.389, 7.444, 12.112], [4.919, 1.764, 12.174], [9.511, 10.287, 10.85], [0.774, 6.135, 10.309], [5.144, 8.258, 20.134], [2.011, 4.146, 6.522], [7.998, 9.696, 10.632], [1.316, 8.785, 8.02], [4.153, 4.334, 8.474], [4.721, 3.338, 12.561], [5.995, 3.208, 6.465], [0.04, 7.7, 6.01], [4.352, 5.691, 7.615], [9.228, 4.721, 10.199], [8.324, 7.269, 17.94], [7.597, 3.036, 6.36], [9.241, 5.176, 6.121], [2.964, 10.274, 9.46], [0.279, 4.594, 10.592], [7.287, 6.187, 11.626], [9.753, 3.099, 7.831], [3.6, 5.587, 12.425], [5.626, 4.54, 5.6], [3.855, 8.33, 7.915], [4.02, 8.399, 6.285], [4.667, 7.1, 5.549], [5.421, 1.825, 5.861], [1.115, 1.322, 8.041], [5.308, 9.744, 10.539], [2.792, 3.655, 7.876], [5.012, 0.698, 8.211], [2.661, 8.774, 8.937], [3.067, 4.83, 5.48], [4.049, 1.027, 13.322], [8.626, 5.834, 9.176], [8.134, 4.828, 17.06], [1.55, 5.387, 20.943], [1.552, 1.973, 24.65], [1.543, 0.153, 21.034], [3.445, 9.465, 20.462], [1.55, 6.016, 17.298], [6.802, 8.371, 24.223], [1.55, 5.785, 23.128], [-0.198, 8.372, 24.225], [-0.198, 3.121, 24.225], [6.802, 6.898, 22.835], [2.367, 2.57, 18.211], [-0.199, 9.623, 22.64], [7.311, 9.822, 18.548], [-0.198, 1.65, 22.835], [5.053, 7.226, 24.649], [-0.198, 4.372, 22.642], [3.243, 4.029, 20.561], [8.55, 9.665, 24.596], [4.803, 2.88, 20.515], [2.007, 8.15, 20.9], [8.894, 3.441, 13.57], [8.551, 1.973, 24.649], [6.008, 5.46, 15.272], [3.302, 8.371, 24.226], [6.801, 1.648, 22.835], [6.801, 1.175, 16.263], [5.051, 5.784, 23.127], [4.032, 3.033, 16.347], [7.468, 3.623, 19.367], [5.142, 0.215, 20.932], [8.41, 1.954, 17.111], [1.551, 7.224, 24.651], [7.803, 0.748, 20.774], [5.051, 0.535, 23.124], [8.552, 7.224, 24.65], [-0.372, 2.632, 19.199], [1.605, 2.825, 20.775], [3.3, 4.371, 22.644], [7.987, 5.57, 19.168], [6.801, 9.622, 22.639], [2.316, 4.269, 16.857], [3.3, 9.621, 22.642], [5.674, 1.48, 18.033], [1.549, 9.666, 24.599], [1.551, 0.536, 23.126], [-0.198, 6.899, 22.836], [8.552, 0.536, 23.124], [5.051, 1.975, 24.65], [5.051, 4.416, 24.601], [2.977, 0.161, 18.899], [8.763, 5.526, 21.006], [6.801, 3.12, 24.225], [3.302, 1.649, 22.836], [9.319, 9.553, 16.576], [3.301, 6.897, 22.839], [6.799, 4.372, 22.642], [1.548, 4.416, 24.602], [3.67, 1.263, 17.265], [8.552, 5.785, 23.126], [6.88, 9.466, 20.542], [8.086, 0.331, 14.85], [6.093, 8.088, 16.317], [0.269, 8.934, 20.685], [1.206, 1.36, 19.408], [8.551, 4.414, 24.598], [6.083, 6.152, 18.311], [6.421, 2.04, 19.86], [5.052, 9.666, 24.598], [-0.016, 4.261, 20.58], [8.088, 1.696, 13.342], [3.302, 3.12, 24.226], [4.827, 3.98, 14.778], [7.07, 6.663, 16.24], [8.986, 9.025, 18.275], [8.683, 8.488, 20.416], [2.942, 4.866, 15.041], [5.632, 9.542, 13.512], [8.258, 9.071, 13.039], [8.528, 5.836, 12.596], [4.523, 6.541, 19.22], [9.901, 5.04, 18.811], [9.396, 3.492, 17.519], [8.541, 7.398, 15.164], [2.144, 0.521, 16.151], [1.642, 8.461, 16.498], [3.105, 7.746, 18.561], [0.37, 7.933, 18.765], [3.48, 4.982, 18.698], [1.855, 5.765, 13.521], [6.205, 5.004, 11.504], [6.604, 9.264, 11.865], [0.048, 5.478, 14.423], [-0.209, 10.316, 19.198], [0.043, 8.981, 10.81], [0.47, 9.567, 14.47], [9.14, 9.088, 14.643], [0.445, 3.495, 16.532]]}, "run_times": ["melt and quench of 2 cells with the learned potential PET-MAD, 64 runs (170 atoms): 2,147 to 6,907 s each on 4 vCPUs (AMD EPYC, Intel Xeon).", "r²SCAN relaxation, 126 runs (170 atoms): 148 to 974 s each on 16 vCPUs (AMD EPYC, Intel Xeon).", "HSE06 single point, 4 runs (170 atoms): 543 to 800 s each on 16 vCPUs (AMD EPYC, Intel Xeon)."]}